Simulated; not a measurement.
{"material": "amorphous Tb₂O₃ on 4H-SiC", "family": "amorphous insulators on GaN and silicon carbide", "design": {"channel": "4H-SiC", "host": "Tb", "guest": null, "share": 0.1, "nitrogen": 0}, "what": "one periodic stack of partly crystallised Tb₂O₃ and 4H-SiC(0001), with two interfaces", "formula": "Tb36C120H24O66Si120", "method": "Quenched from the melt with the learned potential PET-MAD, and partly relaxed in r²SCAN (our DFT code) with the channel's inner planes held. The barriers use this stack's line-up, HSE06 edges for the channel, and dielectric-dependent PBE0 edges for the vibrating glass. The channel is two mirrored halves, whose backs are capped with hydrogen and face each other across a gap.", "check_against_measurements": {"summary": "Barriers for holes were compared with 18 photoemission values from three groups, mostly of simple oxides on GaN. A change of insulator within one group's values was 0.63 eV off, against 1.03 eV for predicting no change, but among the metal oxides alone it was hardly better than predicting no change. Barriers for electrons failed the same check (1.6 eV off, no better than no change), and oxynitrides, the interface's own dipole and the other properties are unchecked.", "properties": {"barrier for holes": {"bar": "missed, with an error in a change of 0.63 eV, where 0.5 was allowed and predicting no change gives 1.03", "least_change_taken_as_resolved": "0.65 eV"}}, "failed": {"barrier for electrons": "an error in a change of 1.63 eV, against a bar of 0.50 and 1.60 for predicting no change"}}, "known_limit": "Against 12 measured cases on GaN and SiC, ten of this method's conduction edges were within about 0.8 eV, as often high as low. MgO's was about 3 eV too low, and that of an oxide of Al and Ti 1.5 eV too high. So a change in the barrier for electrons between insulators was no better than predicting none. Where our DFT code holds a lanthanide's 4f shell in the core, it uses pslibrary's PAW files with an added f projector. That projector was set by agreement with VASP, so a repeat in VASP isn't wholly independent.", "caveats": ["The learned potential treated Tb as Y. DFT has Tb with its 4f shell in the core, so the edges leave out any 4f levels.", "By our own rule, a cell is partly crystallised if its cations' strongest Bragg peak is over half a perfect crystal's. Glassy ones have 0.15 to 0.4 of it, and some lie between.", "The hybrid's gaps of these glasses can miss those of real films by about 2 eV either way. Silica's is 9.9 eV against a measured 8.9 (Afanas'ev and Stesmans, 2000), and MgO's barriers on GaN are 2.3 eV for holes and 0.1 for electrons, against a measured 1.2 and 2.8 (Supardan and colleagues, 2019)."], "caution": "Some of these results are doubtful; see the notes after them.", "quench_ps": 13.8, "partly_crystallised": true, "strongest_bragg_peak_of_the_cations": 0.589, "barriers_ev": {"electrons": 0.102, "holes": 1.921}, "r2scan_gap_at_one_k_point_ev": 0.772, "largest_force_left_ev_angstrom": 0.094, "structure_from_learned_potential": {"lattice_angstrom": [[9.228, 5.328, 0.0], [-9.228, 5.328, 0.0], [0.0, 0.0, 45.068]], "sites_fractional": [["Si", 0.0045, 0.5063, 0.6077], ["Si", 0.1666, 0.8383, 0.6082], ["Si", 0.0037, 0.0087, 0.6093], ["Si", 0.1687, 0.34, 0.6076], ["Si", 0.3361, 0.6741, 0.6074], ["Si", 0.3342, 0.1719, 0.6085], ["Si", 0.5009, 0.5064, 0.6107], ["Si", 0.6699, 0.8432, 0.6089], ["Si", 0.5042, 0.0086, 0.6079], ["Si", 0.6686, 0.3407, 0.6076], ["Si", 0.8351, 0.6721, 0.6089], ["Si", 0.8388, 0.1765, 0.6088], ["C", 0.1691, 0.6732, 0.5938], ["C", 0.335, 0.005, 0.5947], ["C", 0.1689, 0.1725, 0.5943], ["C", 0.3362, 0.506, 0.5946], ["C", 0.5033, 0.8409, 0.5943], ["C", 0.5004, 0.3395, 0.5949], ["C", 0.6676, 0.6728, 0.5957], ["C", 0.8367, 0.0071, 0.5949], ["C", 0.6699, 0.1735, 0.5942], ["C", 0.8364, 0.5061, 0.5943], ["C", 0.0008, 0.8395, 0.5947], ["C", 0.0033, 0.3398, 0.5937], ["Si", 0.1669, 0.6677, 0.5521], ["Si", 0.3336, 0.0008, 0.5524], ["Si", 0.1669, 0.1674, 0.5524], ["Si", 0.3341, 0.5008, 0.5525], ["Si", 0.5007, 0.8346, 0.5523], ["Si", 0.4997, 0.3346, 0.5527], ["Si", 0.6666, 0.6676, 0.553], ["Si", 0.8339, 0.001, 0.5527], ["Si", 0.6672, 0.1677, 0.5523], ["Si", 0.8338, 0.5011, 0.5523], ["Si", 0.9998, 0.8343, 0.5526], ["Si", 0.0004, 0.3342, 0.5521], ["C", 0.1667, 0.5, 0.5384], ["C", 0.3333, 0.8333, 0.5384], ["C", 0.1667, 1.0, 0.5384], ["C", 0.3333, 0.3333, 0.5384], ["C", 0.5, 0.6667, 0.5384], ["C", 0.5, 0.1667, 0.5384], ["C", 0.6667, 0.5, 0.5384], ["C", 0.8333, 0.8333, 0.5384], ["C", 0.6667, 1.0, 0.5384], ["C", 0.8333, 0.3333, 0.5384], ["C", 0.0, 0.6667, 0.5384], ["C", 0.0, 0.1667, 0.5384], ["Si", 0.1667, 0.5, 0.4963], ["Si", 0.3333, 0.8333, 0.4963], ["Si", 0.1667, 1.0, 0.4963], ["Si", 0.3333, 0.3333, 0.4963], ["Si", 0.5, 0.6667, 0.4963], ["Si", 0.5, 0.1667, 0.4963], ["Si", 0.6667, 0.5, 0.4963], ["Si", 0.8333, 0.8333, 0.4963], ["Si", 0.6667, 1.0, 0.4963], ["Si", 0.8333, 0.3333, 0.4963], ["Si", 0.0, 0.6667, 0.4963], ["Si", 0.0, 0.1667, 0.4963], ["C", 0.1667, 0.6667, 0.4823], ["C", 0.3333, 0.0, 0.4823], ["C", 0.1667, 0.1667, 0.4823], ["C", 0.3333, 0.5, 0.4823], ["C", 0.5, 0.8333, 0.4823], ["C", 0.5, 0.3333, 0.4823], ["C", 0.6667, 0.6667, 0.4823], ["C", 0.8333, 0.0, 0.4823], ["C", 0.6667, 0.1667, 0.4823], ["C", 0.8333, 0.5, 0.4823], ["C", 0.0, 0.8333, 0.4823], ["C", 0.0, 0.3333, 0.4823], ["Si", 0.1667, 0.6667, 0.4405], ["Si", 0.3333, 0.0, 0.4405], ["Si", 0.1667, 0.1667, 0.4405], ["Si", 0.3333, 0.5, 0.4405], ["Si", 0.5, 0.8333, 0.4405], ["Si", 0.5, 0.3333, 0.4405], ["Si", 0.6667, 0.6667, 0.4405], ["Si", 0.8333, 0.0, 0.4405], ["Si", 0.6667, 0.1667, 0.4405], ["Si", 0.8333, 0.5, 0.4405], ["Si", 0.0, 0.8333, 0.4405], ["Si", 0.0, 0.3333, 0.4405], ["C", 1.0, 0.5, 0.4266], ["C", 0.1667, 0.8333, 0.4266], ["C", 0.0, 0.0, 0.4266], ["C", 0.1667, 0.3333, 0.4266], ["C", 0.3333, 0.6667, 0.4266], ["C", 0.3333, 0.1667, 0.4266], ["C", 0.5, 0.5, 0.4266], ["C", 0.6667, 0.8333, 0.4266], ["C", 0.5, 1.0, 0.4266], ["C", 0.6667, 0.3333, 0.4266], ["C", 0.8333, 0.6667, 0.4266], ["C", 0.8333, 0.1667, 0.4266], ["Si", 1.0, 0.5, 0.3846], ["Si", 0.1667, 0.8333, 0.3846], ["Si", 0.0, 0.0, 0.3846], ["Si", 0.1667, 0.3333, 0.3846], ["Si", 0.3333, 0.6667, 0.3846], ["Si", 0.3333, 0.1667, 0.3846], ["Si", 0.5, 0.5, 0.3846], ["Si", 0.6667, 0.8333, 0.3846], ["Si", 0.5, 1.0, 0.3846], ["Si", 0.6667, 0.3333, 0.3846], ["Si", 0.8333, 0.6667, 0.3846], ["Si", 0.8333, 0.1667, 0.3846], ["C", 0.1667, 0.6667, 0.3706], ["C", 0.3333, 0.0, 0.3706], ["C", 0.1667, 0.1667, 0.3706], ["C", 0.3333, 0.5, 0.3706], ["C", 0.5, 0.8333, 0.3706], ["C", 0.5, 0.3333, 0.3706], ["C", 0.6667, 0.6667, 0.3706], ["C", 0.8333, 0.0, 0.3706], ["C", 0.6667, 0.1667, 0.3706], ["C", 0.8333, 0.5, 0.3706], ["C", 0.0, 0.8333, 0.3706], ["C", 0.0, 0.3333, 0.3706], ["H", 0.1667, 0.6667, 0.3469], ["H", 0.3333, 0.0, 0.3469], ["H", 0.1667, 0.1667, 0.3469], ["H", 0.3333, 0.5, 0.3469], ["H", 0.5, 0.8333, 0.3469], ["H", 0.5, 0.3333, 0.3469], ["H", 0.6667, 0.6667, 0.3469], ["H", 0.8333, 0.0, 0.3469], ["H", 0.6667, 0.1667, 0.3469], ["H", 0.8333, 0.5, 0.3469], ["H", 0.0, 0.8333, 0.3469], ["H", 0.0, 0.3333, 0.3469], ["Si", 0.9967, 0.494, 0.9995], ["Si", 0.1642, 0.8309, 0.9983], ["Si", 0.0029, 0.0024, 0.9999], ["Si", 0.1658, 0.3295, 0.9991], ["Si", 0.3314, 0.6621, 0.0001], ["Si", 0.3351, 0.1663, 0.9986], ["Si", 0.5044, 0.5002, 0.9996], ["Si", 0.6703, 0.832, 0.9998], ["Si", 0.5014, 0.9921, 0.0003], ["Si", 0.6661, 0.331, 0.9999], ["Si", 0.8367, 0.6688, 0.9995], ["Si", 0.8329, 0.1639, 0.0042], ["C", 0.1643, 0.6632, 0.0134], ["C", 0.3343, 0.9977, 0.0127], ["C", 0.1697, 0.167, 0.0139], ["C", 0.3334, 0.4965, 0.0134], ["C", 0.5002, 0.8273, 0.0144], ["C", 0.5007, 0.3319, 0.014], ["C", 0.6693, 0.6661, 0.0142], ["C", 0.8343, 0.9984, 0.0149], ["C", 0.6653, 0.1639, 0.0145], ["C", 0.8331, 0.4985, 0.0136], ["C", 0.0015, 0.8345, 0.014], ["C", 0.0013, 0.3315, 0.0145], ["Si", 0.166, 0.6663, 0.0553], ["Si", 0.333, 0.9995, 0.0551], ["Si", 0.1677, 0.167, 0.0555], ["Si", 0.3334, 0.4992, 0.0554], ["Si", 0.4997, 0.8319, 0.0558], ["Si", 0.4999, 0.3332, 0.0556], ["Si", 0.667, 0.6664, 0.0557], ["Si", 0.8334, 0.9995, 0.0564], ["Si", 0.6662, 0.1663, 0.0563], ["Si", 0.8333, 0.5002, 0.0555], ["Si", 0.0005, 0.8336, 0.0555], ["Si", 0.0005, 0.3333, 0.0563], ["C", 0.1667, 0.5, 0.0697], ["C", 0.3333, 0.8333, 0.0697], ["C", 0.1667, 1.0, 0.0697], ["C", 0.3333, 0.3333, 0.0697], ["C", 0.5, 0.6667, 0.0697], ["C", 0.5, 0.1667, 0.0697], ["C", 0.6667, 0.5, 0.0697], ["C", 0.8333, 0.8333, 0.0697], ["C", 0.6667, 1.0, 0.0697], ["C", 0.8333, 0.3333, 0.0697], ["C", 0.0, 0.6667, 0.0697], ["C", 0.0, 0.1667, 0.0697], ["Si", 0.1667, 0.5, 0.1117], ["Si", 0.3333, 0.8333, 0.1117], ["Si", 0.1667, 1.0, 0.1117], ["Si", 0.3333, 0.3333, 0.1117], ["Si", 0.5, 0.6667, 0.1117], ["Si", 0.5, 0.1667, 0.1117], ["Si", 0.6667, 0.5, 0.1117], ["Si", 0.8333, 0.8333, 0.1117], ["Si", 0.6667, 1.0, 0.1117], ["Si", 0.8333, 0.3333, 0.1117], ["Si", 0.0, 0.6667, 0.1117], ["Si", 0.0, 0.1667, 0.1117], ["C", 0.1667, 0.6667, 0.1257], ["C", 0.3333, 0.0, 0.1257], ["C", 0.1667, 0.1667, 0.1257], ["C", 0.3333, 0.5, 0.1257], ["C", 0.5, 0.8333, 0.1257], ["C", 0.5, 0.3333, 0.1257], ["C", 0.6667, 0.6667, 0.1257], ["C", 0.8333, 0.0, 0.1257], ["C", 0.6667, 0.1667, 0.1257], ["C", 0.8333, 0.5, 0.1257], ["C", 0.0, 0.8333, 0.1257], ["C", 0.0, 0.3333, 0.1257], ["Si", 0.1667, 0.6667, 0.1676], ["Si", 0.3333, 0.0, 0.1676], ["Si", 0.1667, 0.1667, 0.1676], ["Si", 0.3333, 0.5, 0.1676], ["Si", 0.5, 0.8333, 0.1676], ["Si", 0.5, 0.3333, 0.1676], ["Si", 0.6667, 0.6667, 0.1676], ["Si", 0.8333, 0.0, 0.1676], ["Si", 0.6667, 0.1667, 0.1676], ["Si", 0.8333, 0.5, 0.1676], ["Si", 0.0, 0.8333, 0.1676], ["Si", 0.0, 0.3333, 0.1676], ["C", 1.0, 0.5, 0.1815], ["C", 0.1667, 0.8333, 0.1815], ["C", 0.0, 0.0, 0.1815], ["C", 0.1667, 0.3333, 0.1815], ["C", 0.3333, 0.6667, 0.1815], ["C", 0.3333, 0.1667, 0.1815], ["C", 0.5, 0.5, 0.1815], ["C", 0.6667, 0.8333, 0.1815], ["C", 0.5, 1.0, 0.1815], ["C", 0.6667, 0.3333, 0.1815], ["C", 0.8333, 0.6667, 0.1815], ["C", 0.8333, 0.1667, 0.1815], ["Si", 1.0, 0.5, 0.2235], ["Si", 0.1667, 0.8333, 0.2235], ["Si", 0.0, 0.0, 0.2235], ["Si", 0.1667, 0.3333, 0.2235], ["Si", 0.3333, 0.6667, 0.2235], ["Si", 0.3333, 0.1667, 0.2235], ["Si", 0.5, 0.5, 0.2235], ["Si", 0.6667, 0.8333, 0.2235], ["Si", 0.5, 1.0, 0.2235], ["Si", 0.6667, 0.3333, 0.2235], ["Si", 0.8333, 0.6667, 0.2235], ["Si", 0.8333, 0.1667, 0.2235], ["C", 0.1667, 0.6667, 0.2375], ["C", 0.3333, 0.0, 0.2375], ["C", 0.1667, 0.1667, 0.2375], ["C", 0.3333, 0.5, 0.2375], ["C", 0.5, 0.8333, 0.2375], ["C", 0.5, 0.3333, 0.2375], ["C", 0.6667, 0.6667, 0.2375], ["C", 0.8333, 0.0, 0.2375], ["C", 0.6667, 0.1667, 0.2375], ["C", 0.8333, 0.5, 0.2375], ["C", 0.0, 0.8333, 0.2375], ["C", 0.0, 0.3333, 0.2375], ["H", 0.1667, 0.6667, 0.2612], ["H", 0.3333, 0.0, 0.2612], ["H", 0.1667, 0.1667, 0.2612], ["H", 0.3333, 0.5, 0.2612], ["H", 0.5, 0.8333, 0.2612], ["H", 0.5, 0.3333, 0.2612], ["H", 0.6667, 0.6667, 0.2612], ["H", 0.8333, 0.0, 0.2612], ["H", 0.6667, 0.1667, 0.2612], ["H", 0.8333, 0.5, 0.2612], ["H", 0.0, 0.8333, 0.2612], ["H", 0.0, 0.3333, 0.2612], ["O", 0.2637, 0.2448, 0.7651], ["Tb", 0.1692, 0.6485, 0.8081], ["Tb", 0.1416, 0.6521, 0.9339], ["O", 0.7173, 0.2012, 0.9122], ["Tb", 0.8461, 0.4866, 0.6749], ["Tb", 0.0469, 0.1295, 0.8718], ["O", 0.9998, 0.0142, 0.9647], ["Tb", 0.4452, 0.0443, 0.807], ["O", 0.1517, 0.8199, 0.9625], ["O", 0.8825, 0.4556, 0.7619], ["O", 0.0933, 0.9567, 0.8883], ["Tb", 0.3311, 0.845, 0.675], ["O", 0.4263, 0.5797, 0.9072], ["O", 0.5156, 0.9841, 0.9646], ["O", 0.5074, 0.3246, 0.9132], ["O", 0.8439, 0.1854, 0.6445], ["O", 0.4685, 0.0607, 0.8626], ["O", 0.4393, 0.5448, 0.8348], ["O", 0.2105, 0.3799, 0.7104], ["O", 0.6675, 0.3466, 0.6439], ["Tb", 0.6806, 0.2494, 0.7479], ["O", 0.5113, 0.5024, 0.9635], ["O", 0.2721, 0.298, 0.8736], ["Tb", 0.6577, 0.6534, 0.8638], ["O", 0.8851, 0.1872, 0.7512], ["O", 0.1687, 0.3438, 0.6441], ["O", 0.3373, 0.6814, 0.6437], ["Tb", 0.9284, 0.4637, 0.8679], ["O", 0.8074, 0.9459, 0.7893], ["Tb", 0.5068, 0.7788, 0.9337], ["O", 0.1757, 0.8513, 0.708], ["O", 0.3531, 0.8438, 0.9111], ["Tb", 0.2372, 0.8726, 0.8712], ["O", 0.0629, 0.1129, 0.8234], ["O", 0.8419, 0.6739, 0.9636], ["O", 0.839, 0.6711, 0.6454], ["O", 0.4447, 0.2567, 0.8182], ["O", 0.5004, 0.0046, 0.7028], ["Tb", 0.9771, 0.8821, 0.808], ["Tb", 0.8808, 0.9791, 0.7413], ["Tb", 0.1839, 0.509, 0.6751], ["O", 0.7619, 0.6848, 0.8181], ["O", 0.3326, 0.1712, 0.6452], ["Tb", 0.7299, 0.5075, 0.9296], ["O", 0.19, 0.6621, 0.7588], ["O", 0.8845, 0.2217, 0.8528], ["O", 0.1553, 0.324, 0.9629], ["O", 0.6868, 0.2032, 0.8001], ["O", 0.6814, 0.8392, 0.9642], ["O", 0.0811, 0.4048, 0.9025], ["Tb", 0.5812, 0.6939, 0.6786], ["O", 0.1634, 0.8394, 0.6448], ["O", 0.6674, 0.8579, 0.6458], ["Tb", 0.5016, 0.1324, 0.9346], ["O", 0.1788, 0.642, 0.8593], ["Tb", 0.2731, 0.3132, 0.8098], ["Tb", 0.4131, 0.8034, 0.7453], ["O", 0.1909, 0.8775, 0.822], ["Tb", 0.6886, 0.0589, 0.8733], ["Tb", 0.5089, 0.1967, 0.6755], ["O", 0.7162, 0.8927, 0.7078], ["Tb", 0.2832, 0.5169, 0.8717], ["Tb", 0.7057, 0.0528, 0.6782], ["Tb", 0.0003, 0.8477, 0.6757], ["Tb", 0.0707, 0.4117, 0.7459], ["O", 0.8835, 0.0546, 0.9075], ["Tb", 0.4292, 0.4203, 0.7405], ["O", 0.3268, 0.6593, 0.9637], ["O", 0.0222, 0.8772, 0.7619], ["Tb", 0.4766, 0.2743, 0.8653], ["O", 0.8451, 0.6611, 0.7041], ["O", 0.4285, 0.8247, 0.7993], ["O", 0.3786, 0.2345, 0.7076], ["O", 0.0157, 0.0192, 0.6458], ["O", 0.5084, 0.0168, 0.6451], ["O", 0.654, 0.8542, 0.8544], ["O", 0.0311, 0.5212, 0.7058], ["Tb", 0.8911, 0.1871, 0.8031], ["O", 0.9435, 0.5394, 0.8227], ["Tb", 0.9303, 0.8727, 0.9276], ["Tb", 0.9962, 0.6687, 0.738], ["O", 0.7195, 0.2779, 0.6993], ["Tb", 0.2432, 0.0462, 0.7388], ["Tb", 0.5878, 0.7517, 0.8036], ["Tb", 0.7243, 0.4506, 0.805], ["O", 0.4281, 0.0363, 0.7594], ["O", 0.9891, 0.4727, 0.9635], ["O", 0.6978, 0.4487, 0.8602], ["O", 0.0567, 0.0353, 0.7085], ["O", 0.9494, 0.5998, 0.907], ["O", 0.3888, 0.6936, 0.6998], ["Tb", 0.3428, 0.3659, 0.9332], ["O", 0.0144, 0.5105, 0.644], ["O", 0.4999, 0.5152, 0.6472], ["O", 0.4906, 0.644, 0.76], ["O", 0.3432, 0.1752, 0.9624], ["Tb", 0.1908, 0.2073, 0.6772], ["O", 0.1184, 0.4, 0.797], ["Tb", 0.928, 0.2499, 0.9349], ["O", 0.6003, 0.3972, 0.7611], ["O", 0.6632, 0.3211, 0.964], ["O", 0.7346, 0.6975, 0.9081]]}, "structure_after_r2scan": {"lattice_angstrom": [[9.228, 5.328, 0.0], [-9.228, 5.328, 0.0], [0.0, 0.0, 45.068]], "sites_fractional": [["Si", 0.0043, 0.5031, 0.6073], ["Si", 0.1664, 0.8346, 0.6077], ["Si", 0.0015, 0.0032, 0.609], ["Si", 0.1668, 0.3349, 0.6071], ["Si", 0.3333, 0.6688, 0.6065], ["Si", 0.3333, 0.1678, 0.6078], ["Si", 0.4982, 0.5011, 0.6098], ["Si", 0.667, 0.8373, 0.6086], ["Si", 0.5024, 0.0033, 0.6073], ["Si", 0.6662, 0.336, 0.607], ["Si", 0.8322, 0.6674, 0.6086], ["Si", 0.8371, 0.1726, 0.6085], ["C", 0.1675, 0.6699, 0.5932], ["C", 0.3342, 0.0014, 0.5943], ["C", 0.1671, 0.1678, 0.5941], ["C", 0.334, 0.5015, 0.594], ["C", 0.5015, 0.8363, 0.594], ["C", 0.4991, 0.3357, 0.5943], ["C", 0.6658, 0.6686, 0.5953], ["C", 0.8346, 0.0029, 0.595], ["C", 0.6682, 0.1695, 0.594], ["C", 0.835, 0.5022, 0.5943], ["C", 0.9994, 0.835, 0.5947], ["C", 0.0018, 0.336, 0.5935], ["Si", 0.1665, 0.6671, 0.5519], ["Si", 0.3335, 0.0001, 0.5523], ["Si", 0.1665, 0.1666, 0.5523], ["Si", 0.3336, 0.5, 0.5523], ["Si", 0.5005, 0.8339, 0.5522], ["Si", 0.4995, 0.3339, 0.5524], ["Si", 0.6663, 0.6669, 0.5529], ["Si", 0.8336, 0.0003, 0.5528], ["Si", 0.667, 0.167, 0.5523], ["Si", 0.8337, 0.5005, 0.5524], ["Si", 0.9996, 0.8335, 0.5526], ["Si", 0.0001, 0.3336, 0.5521], ["C", 0.1667, 0.5, 0.5384], ["C", 0.3333, 0.8333, 0.5384], ["C", 0.1667, 1.0, 0.5384], ["C", 0.3333, 0.3333, 0.5384], ["C", 0.5, 0.6667, 0.5384], ["C", 0.5, 0.1667, 0.5384], ["C", 0.6667, 0.5, 0.5384], ["C", 0.8333, 0.8333, 0.5384], ["C", 0.6667, 1.0, 0.5384], ["C", 0.8333, 0.3333, 0.5384], ["C", 0.0, 0.6667, 0.5384], ["C", 0.0, 0.1667, 0.5384], ["Si", 0.1667, 0.5, 0.4963], ["Si", 0.3333, 0.8333, 0.4963], ["Si", 0.1667, 1.0, 0.4963], ["Si", 0.3333, 0.3333, 0.4963], ["Si", 0.5, 0.6667, 0.4963], ["Si", 0.5, 0.1667, 0.4963], ["Si", 0.6667, 0.5, 0.4963], ["Si", 0.8333, 0.8333, 0.4963], ["Si", 0.6667, 1.0, 0.4963], ["Si", 0.8333, 0.3333, 0.4963], ["Si", 0.0, 0.6667, 0.4963], ["Si", 0.0, 0.1667, 0.4963], ["C", 0.1667, 0.6667, 0.4823], ["C", 0.3333, 0.0, 0.4823], ["C", 0.1667, 0.1667, 0.4823], ["C", 0.3333, 0.5, 0.4823], ["C", 0.5, 0.8333, 0.4823], ["C", 0.5, 0.3333, 0.4823], ["C", 0.6667, 0.6667, 0.4823], ["C", 0.8333, 0.0, 0.4823], ["C", 0.6667, 0.1667, 0.4823], ["C", 0.8333, 0.5, 0.4823], ["C", 0.0, 0.8333, 0.4823], ["C", 0.0, 0.3333, 0.4823], ["Si", 0.1667, 0.6667, 0.4405], ["Si", 0.3333, 0.0, 0.4405], ["Si", 0.1667, 0.1667, 0.4405], ["Si", 0.3333, 0.5, 0.4405], ["Si", 0.5, 0.8333, 0.4405], ["Si", 0.5, 0.3333, 0.4405], ["Si", 0.6667, 0.6667, 0.4405], ["Si", 0.8333, 0.0, 0.4405], ["Si", 0.6667, 0.1667, 0.4405], ["Si", 0.8333, 0.5, 0.4405], ["Si", 0.0, 0.8333, 0.4405], ["Si", 0.0, 0.3333, 0.4405], ["C", 1.0, 0.5, 0.4266], ["C", 0.1667, 0.8333, 0.4266], ["C", 0.0, 0.0, 0.4266], ["C", 0.1667, 0.3333, 0.4266], ["C", 0.3333, 0.6667, 0.4266], ["C", 0.3333, 0.1667, 0.4266], ["C", 0.5, 0.5, 0.4266], ["C", 0.6667, 0.8333, 0.4266], ["C", 0.5, 1.0, 0.4266], ["C", 0.6667, 0.3333, 0.4266], ["C", 0.8333, 0.6667, 0.4266], ["C", 0.8333, 0.1667, 0.4266], ["Si", 1.0, 0.5, 0.3846], ["Si", 0.1667, 0.8333, 0.3846], ["Si", 0.0, 0.0, 0.3846], ["Si", 0.1667, 0.3333, 0.3846], ["Si", 0.3333, 0.6667, 0.3846], ["Si", 0.3333, 0.1667, 0.3846], ["Si", 0.5, 0.5, 0.3846], ["Si", 0.6667, 0.8333, 0.3846], ["Si", 0.5, 1.0, 0.3846], ["Si", 0.6667, 0.3333, 0.3846], ["Si", 0.8333, 0.6667, 0.3846], ["Si", 0.8333, 0.1667, 0.3846], ["C", 0.1667, 0.6667, 0.3706], ["C", 0.3333, 0.0, 0.3706], ["C", 0.1667, 0.1667, 0.3706], ["C", 0.3333, 0.5, 0.3706], ["C", 0.5, 0.8333, 0.3706], ["C", 0.5, 0.3333, 0.3706], ["C", 0.6667, 0.6667, 0.3706], ["C", 0.8333, 0.0, 0.3706], ["C", 0.6667, 0.1667, 0.3706], ["C", 0.8333, 0.5, 0.3706], ["C", 0.0, 0.8333, 0.3706], ["C", 0.0, 0.3333, 0.3706], ["H", 0.1667, 0.6667, 0.3469], ["H", 0.3333, 0.0, 0.3469], ["H", 0.1667, 0.1667, 0.3469], ["H", 0.3333, 0.5, 0.3469], ["H", 0.5, 0.8333, 0.3469], ["H", 0.5, 0.3333, 0.3469], ["H", 0.6667, 0.6667, 0.3469], ["H", 0.8333, 0.0, 0.3469], ["H", 0.6667, 0.1667, 0.3469], ["H", 0.8333, 0.5, 0.3469], ["H", 0.0, 0.8333, 0.3469], ["H", 0.0, 0.3333, 0.3469], ["Si", 0.9933, 0.4913, 0.999], ["Si", 0.1626, 0.8339, 0.9981], ["Si", 0.0009, 0.0056, 0.999], ["Si", 0.1683, 0.3305, 1.0], ["Si", 0.3307, 0.6613, 0.0006], ["Si", 0.3349, 0.1649, 0.9985], ["Si", 0.4998, 0.5012, 0.999], ["Si", 0.6679, 0.8309, 0.9995], ["Si", 0.4966, 0.9882, 0.0005], ["Si", 0.6646, 0.3319, 0.0001], ["Si", 0.8338, 0.6649, 0.9989], ["Si", 0.8294, 0.1633, 0.0097], ["C", 0.162, 0.6635, 0.0125], ["C", 0.3324, 0.9969, 0.013], ["C", 0.1687, 0.1654, 0.0137], ["C", 0.3319, 0.497, 0.0143], ["C", 0.4993, 0.8265, 0.0146], ["C", 0.4991, 0.3331, 0.0133], ["C", 0.6677, 0.6649, 0.0134], ["C", 0.8322, 0.9979, 0.0148], ["C", 0.6619, 0.1629, 0.0144], ["C", 0.8319, 0.4972, 0.0137], ["C", 0.9979, 0.8353, 0.0128], ["C", 0.9996, 0.3299, 0.0143], ["Si", 0.1654, 0.6665, 0.055], ["Si", 0.3323, 0.999, 0.0552], ["Si", 0.1679, 0.1662, 0.0555], ["Si", 0.3337, 0.4992, 0.0558], ["Si", 0.4993, 0.8312, 0.0559], ["Si", 0.4996, 0.3339, 0.0553], ["Si", 0.6663, 0.6657, 0.0553], ["Si", 0.8331, 0.9986, 0.057], ["Si", 0.665, 0.1661, 0.057], ["Si", 0.8331, 0.5004, 0.0555], ["Si", 0.0001, 0.8341, 0.0551], ["Si", 0.0008, 0.3336, 0.0569], ["C", 0.1667, 0.5, 0.0697], ["C", 0.3333, 0.8333, 0.0697], ["C", 0.1667, 1.0, 0.0697], ["C", 0.3333, 0.3333, 0.0697], ["C", 0.5, 0.6667, 0.0697], ["C", 0.5, 0.1667, 0.0697], ["C", 0.6667, 0.5, 0.0697], ["C", 0.8333, 0.8333, 0.0697], ["C", 0.6667, 1.0, 0.0697], ["C", 0.8333, 0.3333, 0.0697], ["C", 0.0, 0.6667, 0.0697], ["C", 0.0, 0.1667, 0.0697], ["Si", 0.1667, 0.5, 0.1117], ["Si", 0.3333, 0.8333, 0.1117], ["Si", 0.1667, 1.0, 0.1117], ["Si", 0.3333, 0.3333, 0.1117], ["Si", 0.5, 0.6667, 0.1117], ["Si", 0.5, 0.1667, 0.1117], ["Si", 0.6667, 0.5, 0.1117], ["Si", 0.8333, 0.8333, 0.1117], ["Si", 0.6667, 1.0, 0.1117], ["Si", 0.8333, 0.3333, 0.1117], ["Si", 0.0, 0.6667, 0.1117], ["Si", 0.0, 0.1667, 0.1117], ["C", 0.1667, 0.6667, 0.1257], ["C", 0.3333, 0.0, 0.1257], ["C", 0.1667, 0.1667, 0.1257], ["C", 0.3333, 0.5, 0.1257], ["C", 0.5, 0.8333, 0.1257], ["C", 0.5, 0.3333, 0.1257], ["C", 0.6667, 0.6667, 0.1257], ["C", 0.8333, 0.0, 0.1257], ["C", 0.6667, 0.1667, 0.1257], ["C", 0.8333, 0.5, 0.1257], ["C", 0.0, 0.8333, 0.1257], ["C", 0.0, 0.3333, 0.1257], ["Si", 0.1667, 0.6667, 0.1676], ["Si", 0.3333, 0.0, 0.1676], ["Si", 0.1667, 0.1667, 0.1676], ["Si", 0.3333, 0.5, 0.1676], ["Si", 0.5, 0.8333, 0.1676], ["Si", 0.5, 0.3333, 0.1676], ["Si", 0.6667, 0.6667, 0.1676], ["Si", 0.8333, 0.0, 0.1676], ["Si", 0.6667, 0.1667, 0.1676], ["Si", 0.8333, 0.5, 0.1676], ["Si", 0.0, 0.8333, 0.1676], ["Si", 0.0, 0.3333, 0.1676], ["C", 1.0, 0.5, 0.1815], ["C", 0.1667, 0.8333, 0.1815], ["C", 0.0, 0.0, 0.1815], ["C", 0.1667, 0.3333, 0.1815], ["C", 0.3333, 0.6667, 0.1815], ["C", 0.3333, 0.1667, 0.1815], ["C", 0.5, 0.5, 0.1815], ["C", 0.6667, 0.8333, 0.1815], ["C", 0.5, 1.0, 0.1815], ["C", 0.6667, 0.3333, 0.1815], ["C", 0.8333, 0.6667, 0.1815], ["C", 0.8333, 0.1667, 0.1815], ["Si", 1.0, 0.5, 0.2235], ["Si", 0.1667, 0.8333, 0.2235], ["Si", 0.0, 0.0, 0.2235], ["Si", 0.1667, 0.3333, 0.2235], ["Si", 0.3333, 0.6667, 0.2235], ["Si", 0.3333, 0.1667, 0.2235], ["Si", 0.5, 0.5, 0.2235], ["Si", 0.6667, 0.8333, 0.2235], ["Si", 0.5, 1.0, 0.2235], ["Si", 0.6667, 0.3333, 0.2235], ["Si", 0.8333, 0.6667, 0.2235], ["Si", 0.8333, 0.1667, 0.2235], ["C", 0.1667, 0.6667, 0.2375], ["C", 0.3333, 0.0, 0.2375], ["C", 0.1667, 0.1667, 0.2375], ["C", 0.3333, 0.5, 0.2375], ["C", 0.5, 0.8333, 0.2375], ["C", 0.5, 0.3333, 0.2375], ["C", 0.6667, 0.6667, 0.2375], ["C", 0.8333, 0.0, 0.2375], ["C", 0.6667, 0.1667, 0.2375], ["C", 0.8333, 0.5, 0.2375], ["C", 0.0, 0.8333, 0.2375], ["C", 0.0, 0.3333, 0.2375], ["H", 0.1667, 0.6667, 0.2612], ["H", 0.3333, 0.0, 0.2612], ["H", 0.1667, 0.1667, 0.2612], ["H", 0.3333, 0.5, 0.2612], ["H", 0.5, 0.8333, 0.2612], ["H", 0.5, 0.3333, 0.2612], ["H", 0.6667, 0.6667, 0.2612], ["H", 0.8333, 0.0, 0.2612], ["H", 0.6667, 0.1667, 0.2612], ["H", 0.8333, 0.5, 0.2612], ["H", 0.0, 0.8333, 0.2612], ["H", 0.0, 0.3333, 0.2612], ["O", 0.2544, 0.2178, 0.7644], ["Tb", 0.1716, 0.623, 0.8069], ["Tb", 0.1493, 0.6574, 0.9376], ["O", 0.7365, 0.1914, 0.9147], ["Tb", 0.8438, 0.4704, 0.6741], ["Tb", 0.052, 0.1039, 0.872], ["O", 0.9902, 0.0275, 0.9634], ["Tb", 0.4446, 0.0164, 0.8071], ["O", 0.1505, 0.8322, 0.9618], ["O", 0.8711, 0.4262, 0.7605], ["O", 0.1009, 0.9342, 0.8907], ["Tb", 0.3335, 0.8314, 0.6745], ["O", 0.4436, 0.5452, 0.9015], ["O", 0.5066, 0.977, 0.9652], ["O", 0.5163, 0.3168, 0.912], ["O", 0.8416, 0.182, 0.6443], ["O", 0.4674, 0.0314, 0.8657], ["O", 0.4307, 0.5251, 0.8329], ["O", 0.2056, 0.3613, 0.7101], ["O", 0.6626, 0.3385, 0.6433], ["Tb", 0.6692, 0.2138, 0.7462], ["O", 0.4945, 0.5103, 0.9626], ["O", 0.2784, 0.2657, 0.863], ["Tb", 0.6438, 0.6239, 0.8641], ["O", 0.8757, 0.1589, 0.7507], ["O", 0.1663, 0.3334, 0.6435], ["O", 0.3311, 0.6721, 0.6425], ["Tb", 0.9187, 0.4431, 0.8625], ["O", 0.8034, 0.9165, 0.7889], ["Tb", 0.5075, 0.7236, 0.9333], ["O", 0.1712, 0.8276, 0.7075], ["O", 0.3455, 0.7747, 0.9082], ["Tb", 0.2332, 0.835, 0.8716], ["O", 0.0526, 0.0793, 0.8231], ["O", 0.8418, 0.6612, 0.9627], ["O", 0.8301, 0.6633, 0.6452], ["O", 0.456, 0.239, 0.8164], ["O", 0.5022, 0.9913, 0.7035], ["Tb", 0.9672, 0.8451, 0.8085], ["Tb", 0.8806, 0.9553, 0.7411], ["Tb", 0.1875, 0.4988, 0.6747], ["O", 0.7461, 0.6507, 0.8171], ["O", 0.3327, 0.1647, 0.6443], ["Tb", 0.751, 0.491, 0.9272], ["O", 0.1844, 0.6349, 0.7574], ["O", 0.886, 0.2056, 0.8536], ["O", 0.1614, 0.3269, 0.9641], ["O", 0.6852, 0.1768, 0.8001], ["O", 0.6855, 0.8403, 0.9639], ["O", 0.1199, 0.3067, 0.9042], ["Tb", 0.602, 0.6784, 0.6784], ["O", 0.1668, 0.8352, 0.6443], ["O", 0.6628, 0.8452, 0.6456], ["Tb", 0.521, 0.1342, 0.9348], ["O", 0.1664, 0.5979, 0.8572], ["Tb", 0.2688, 0.284, 0.8106], ["Tb", 0.4094, 0.7798, 0.7443], ["O", 0.1947, 0.853, 0.8233], ["Tb", 0.697, 0.0349, 0.8758], ["Tb", 0.5073, 0.1828, 0.6746], ["O", 0.7251, 0.8795, 0.7064], ["Tb", 0.2765, 0.4795, 0.8703], ["Tb", 0.7061, 0.0378, 0.6776], ["Tb", 0.0005, 0.8334, 0.6751], ["Tb", 0.0608, 0.3859, 0.7454], ["O", 0.8699, 0.0157, 0.9061], ["Tb", 0.4177, 0.3956, 0.7394], ["O", 0.3284, 0.6547, 0.9643], ["O", 0.0199, 0.8516, 0.7623], ["Tb", 0.4778, 0.2452, 0.8644], ["O", 0.8358, 0.6438, 0.7034], ["O", 0.4221, 0.798, 0.7983], ["O", 0.3713, 0.2131, 0.7068], ["O", 0.0116, 0.008, 0.6457], ["O", 0.5066, 0.0073, 0.6446], ["O", 0.6611, 0.8344, 0.8537], ["O", 0.0252, 0.4996, 0.7053], ["Tb", 0.8868, 0.1553, 0.803], ["O", 0.9414, 0.5374, 0.8193], ["Tb", 0.933, 0.8569, 0.9289], ["Tb", 0.9871, 0.6433, 0.7377], ["O", 0.7193, 0.261, 0.6981], ["Tb", 0.2399, 0.0233, 0.7387], ["Tb", 0.5828, 0.7245, 0.8026], ["Tb", 0.711, 0.42, 0.8019], ["O", 0.4251, 0.0098, 0.7596], ["O", 0.9838, 0.4648, 0.9631], ["O", 0.6993, 0.426, 0.8595], ["O", 0.0571, 0.0159, 0.7084], ["O", 0.9683, 0.5797, 0.9042], ["O", 0.3978, 0.6793, 0.6985], ["Tb", 0.3362, 0.3417, 0.9327], ["O", 0.0172, 0.508, 0.6436], ["O", 0.4954, 0.505, 0.6463], ["O", 0.4871, 0.6218, 0.7588], ["O", 0.345, 0.1701, 0.9622], ["Tb", 0.1864, 0.1914, 0.6763], ["O", 0.11, 0.3719, 0.7972], ["Tb", 0.9448, 0.206, 0.9362], ["O", 0.5896, 0.3652, 0.7583], ["O", 0.6628, 0.3194, 0.9642], ["O", 0.7425, 0.6784, 0.9079]]}, "definitions": "The barrier for holes is the channel's valence edge less the insulator's, and that for electrons is the insulator's conduction edge less the channel's. By our own rule, the glass's valence edge passes over one filled level for every 20 anions, which in oxides usually puts it 0.2 to 0.7 eV under the highest, and with nitrogen can put it further. Its conduction edge passes over up to as many empty levels that are spread over fewer than ten atoms.", "notes_on_the_results": {"caveats": ["Half or more of this design's stacks partly crystallised, so its mean barriers aren't those of a wholly amorphous insulator."]}, "run_times": ["r²SCAN and HSE06 on the channel's crystal in our DFT code (8 atoms): 8 s on 16 vCPUs (Intel Xeon).", "melt, quench and vibrations of the glass with PET-MAD, 6 runs (95 atoms): 2,027 to 2,539 s each on 4 vCPUs (AMD EPYC).", "r²SCAN relaxation of the glass in our DFT code, 6 runs (95 atoms): 109 to 561 s each on 16 vCPUs (AMD EPYC, Intel Xeon).", "levels of the glass in our DFT code, once with HSE06 and twice with dielectric-dependent PBE0, 6 runs (95 atoms): 208 to 405 s each on 16 vCPUs (AMD EPYC).", "melt and quench of the insulator on the channel with PET-MAD, 10 runs (270 atoms): 824 to 5,492 s each on 16 vCPUs (AMD EPYC, Intel Xeon).", "r²SCAN relaxation of the stack in our DFT code, 10 runs (366 atoms): 248 to 428 s each on 16 vCPUs (AMD EPYC, Intel Xeon)."]}